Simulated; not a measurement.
{"material": "amorphous Si₉₁Zr₉ oxynitride with 62% N", "family": "silicate glasses and oxynitrides", "design": {"base": "Si", "second": "Zr", "second_percent": 9, "third": null, "third_percent": 0, "fourth": null, "fourth_percent": 0, "nitrogen": 62}, "nominal_atomic_percent": {"N": 37.46, "O": 22.96, "Si": 36.02, "Zr": 3.56}, "method": "The learned potential PET-MAD-S 1.6 cooled 6 melts of about 100 atoms (starting temperature 3800 to 4200 K) at 83 to 93 K/ps, with its pressure corrected to DFT's, to 45% of their starting temperature, and then to 300 K in a few ps. r²SCAN+rVV10 then relaxed each glass's atoms and volume at 0 K. Springs kept the hot anions from pairing. So fast a quench leaves more disorder than a real glass has, and the composition may really crystallise or unmix. VASP then calculated the cells in r²SCAN+rVV10 at one k-point, without spin. A cell counts as relaxed if no force is over 0.15 eV/Å. A learned potential proposes how the ions follow a strain or a field, and directions in which it slides are pinned. That can leave one cell's modulus a fifth too high. The moduli are Voigt's averages, an upper bound. Neighbours are counted within 1.32 times the cation's usual distance to its three nearest anions, and their means are over the cations. The mean bond length averages each kind of bond's median. The formation energy is from the elements' crystals and molecules, whose runs had their own cutoff and k-meshes, with no correction. The electrons' responses are plain r²SCAN's. The spectrum is of independent electrons on a finer mesh, with the empty bands raised by HSE06's shift. Tauc's line is fitted where α is 30,000 to 200,000 per cm, and no gap is given where it ends well below the cells' lowest transitions. The index is at 633 nm, from ε∞ in a finite field, with that spectrum's dispersion.", "check_against_measurements": {"summary": "Against measurements on dense films and bulk glasses of oxides and oxynitrides, this method's mean error, and its root-mean-square error in a change, were: density 1% low and 5% (45 cases); Young's modulus 18% low and 21% (29 cases); index 1% high and 3% (34 cases); dielectric constant κ 3% low and 37% (76 cases); Tauc gap 13% low and 23% (31 cases, and 1 with no value). Over amorphous materials of all sorts, they were 1% high and 2% for 50 bond lengths, and 1% high and 13% for 53 coordination numbers. No formation energy or thermal conductivity was compared.", "properties": {"density": {"bar": "met", "least_change_taken_as_resolved": "12%"}, "Young's modulus": {"bar": "missed, with an error in a change of 21% (23% among films), against a bar of 11% and 64% for predicting no change", "least_change_taken_as_resolved": "26%"}, "refractive index": {"bar": "missed, with an error in a change of 4.1% among films, against a bar of 3.5% and 19% for predicting no change", "least_change_taken_as_resolved": "7%"}, "dielectric constant κ": {"bar": "missed, with an error in a change of 37% (45% among films), against a bar of 15% and 90% for predicting no change", "least_change_taken_as_resolved": "45%"}, "Tauc gap": {"bar": "missed, with an error in a change of 23%, against a bar of 9% and 39% for predicting no change", "least_change_taken_as_resolved": "26%"}, "mean bond length": {"bar": "missed, with an error in a change of 2.7% among films, against a bar of 2% and 22% for predicting no change", "least_change_taken_as_resolved": "4%"}, "mean coordination number": {"bar": "missed, with an error in a change of 13% (15% among films), against a bar of 10% and 69% for predicting no change", "least_change_taken_as_resolved": "17%"}}}, "density_g_per_cm3": {"mean": 3.115, "standard_error": 0.036, "cells": 6}, "youngs_modulus_gpa": {"mean": 190.427, "standard_error": 6.715, "cells": 6}, "refractive_index": {"mean": 1.919, "standard_error": 0.012, "cells": 4}, "static_dielectric_constant": {"mean": 7.98, "standard_error": 0.22, "cells": 4}, "tauc_gap_ev": {"mean": 4.063, "standard_error": 0.126, "cells": 4}, "mean_coordination": {"mean": 4.177, "standard_error": 0.022, "cells": 6}, "mean_bond_length_angstrom": {"mean": 1.762, "standard_error": 0.004, "cells": 6}, "formation_energy_ev_per_atom": {"mean": -1.767, "standard_error": 0.018, "cells": 6}, "reuss_lower_bound_on_youngs_modulus_gpa": 184.949, "neighbours": {"N": {"Si": {"number": 2.723, "median_distance_angstrom": 1.734}, "Zr": {"number": 0.353, "median_distance_angstrom": 2.21}}, "O": {"Si": {"number": 1.862, "median_distance_angstrom": 1.637}, "Zr": {"number": 0.319, "median_distance_angstrom": 2.076}}, "Si": {"N": {"number": 2.824, "median_distance_angstrom": 1.734}, "O": {"number": 1.19, "median_distance_angstrom": 1.637}}, "Zr": {"N": {"number": 3.762, "median_distance_angstrom": 2.21}, "O": {"number": 2.095, "median_distance_angstrom": 2.076}}}, "spectrum": {"note": "Near and below the gap it includes the defect states that so fast a quench leaves.", "photon_energy_ev": [3.1, 3.6, 4.1, 4.6, 5.1, 5.6, 6.1, 6.6, 7.1], "epsilon_2": [0.0, 0.002, 0.021, 0.092, 0.383, 0.733, 1.048, 1.366, 1.716]}, "notes_on_the_results": {"remarks": ["HSE06's highest filled and lowest empty levels at Γ, which may be a defect's, lie 3.63, 4.27, 4.50, 3.71 eV apart in the cells. It puts the six levels on each side of the gap 1.00 eV further apart, on average, than r²SCAN does.", "Tauc's line is fitted to the cells' mean r²SCAN spectrum of independent electrons, raised by that much, where α is 30,000 to 200,000 cm⁻¹. α first reaches 10,000 cm⁻¹ at 4.60 eV and 100,000 cm⁻¹ at 5.70 eV.", "The cells' own indices are 1.923, 1.912, 1.950, 1.892, and those cells' mean density is 3.139 g/cm³."]}, "run_times": ["melt and quench on the learned potential PET-MAD-S 1.6 (with VASP's single points, to correct its pressure), 6 runs (96 to 101 atoms): 6,078 to 7,705 s each on 4 vCPUs (AMD EPYC).", "r²SCAN+rVV10 relaxation in VASP, 6 runs (96 to 101 atoms): 195 to 420 s each on 16 vCPUs (AMD EPYC, Intel Xeon).", "r²SCAN response to a field in VASP, 4 runs (96 to 101 atoms): 705 to 5,355 s each on 16 vCPUs (AMD EPYC, Intel Xeon).", "r²SCAN+rVV10 force constants in VASP, 4 runs (96 to 101 atoms): 371 to 732 s each on 16 vCPUs (AMD EPYC, Intel Xeon).", "r²SCAN+rVV10 elastic constants in VASP, 6 runs (96 to 101 atoms): 542 to 986 s each on 16 vCPUs (AMD EPYC, Intel Xeon).", "HSE06 levels in VASP, 4 runs (96 to 101 atoms): 94 to 155 s each on 16 vCPUs (AMD EPYC, Intel Xeon).", "r²SCAN optical spectrum in VASP, 4 runs (96 to 101 atoms): 413 to 599 s each on 16 vCPUs (AMD EPYC, Intel Xeon)."]}